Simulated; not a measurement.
{"step": "B2* → 2 B*", "face": "CsCl-type RuSi(110)", "about": "Part of a survey of atoms and small clusters of C, B, Si and P, some with N or O, which a precursor or co-reactant might leave in the thermal atomic layer deposition of RuSi on itself. The slab was cut from the crystal at rev-vdW-DF2's lattice (a = 2.931 Å), and is 6.3 Å thick, with its lowest 50% of atoms held and Ru and Si outermost. In rev-vdW-DF2 it had the lowest surface energy of 8 endings of 5 low-index faces that aren't polar, each in its smallest cell, at chemical potentials midway between those of the film's equilibria with its two neighbouring solids. In rev-vdW-DF2's tests of this slab with Cl, CO and an adatom, a finer k-mesh than the energies' moved an energy of adsorption by up to 0.03 eV (1.5%), a wider cell (where the site was the same) by 0.02 eV (1.1%), and more held layers by 0.04 eV (2.2%), where the percentages are of those energies' mean size. The film is taken to be this form of the crystal, though it may grow in another, or be amorphous.", "method": "Plane-wave PAW DFT in our DFT code. rev-vdW-DF2 made the structures and vibrations, from starts that learned potentials proposed, and r²SCAN+rVV10, optB88-vdW and RPBE are single points on those structures. optB88-vdW is close kin to rev-vdW-DF2, so their agreement shows little, and RPBE has no dispersion, so it binds large fragments too weakly. A star marks what is adsorbed. Each fragment is alone in its cell on a clean face, where a film that grows is crowded and rough. Energies are electronic, with no zero-point energy unless they say so. The slab is Ru32Si32, with its lowest 32 atoms held, in a cell of 0.97 nm² by 20 Å, with a dipole correction. Its k-mesh is 2×2 shifted for structures and 3×3 for energies, which are extrapolated from a Gaussian smearing of 0.2 eV. Each energy had a search for lower electronic states. rev-vdW-DF2's also tested for a magnet, and the other methods have spin only where it found one. Wavenumbers are with the slab held still, so by the reduced mass the stretch of a bond to one of its atoms is too low, by up to about half where that atom is much the lighter. Reactants and products are each at their lowest found, and apart, from runs that aren't among those timed here. Atoms count as bonded within 1.22 times the sum of their covalent radii plus 0.1 Å, and hollows of different stacking aren't told apart.", "search": "The learned potential PET-MAD began 18 scans and 40 guesses with the bonds half made, and refined the lowest, which it also tried at 24 other places. Another learned potential climbed from 32 copies of the lowest tops. DFT tried 1 of the lowest paths, and a lower one may exist. Moves between sites and conformers are taken to be faster than the step. One calculator jumped between all these structures, which is the likely cause of any warning on its trajectory's energy.", "known_errors": ["Against 15 barriers of small molecules on Ru, Rh, Ir and NiAl, derived from measurements (three are those of functionals that match molecular beams, one of them RPBE), the mean absolute error was 0.41 eV (46% of the mean size) in rev-vdW-DF2, 0.50 (55%) in r²SCAN+rVV10, 0.35 (39%) in optB88-vdW and 0.16 (18%) in RPBE. On average rev-vdW-DF2 put the 7 from the gas 0.56 eV (77%) too low, the 5 splittings on the surface 0.29 eV (31%) too low and the 3 recombinations 0.28 eV (22%) too high. In rev-vdW-DF2, 29 differences between them of over 0.2 eV (0.87 on average) were 58% off, and 86% had the right sign. So rev-vdW-DF2 missed our pass mark (0.2 eV and 25%, with differences under 50% off and 85% right in sign). RPBE met it. Trends between faces are barely tested. No measured case had a halogen, a precursor or a large ligand, or was on Mo or a silicide.", "No measured case had B, Si, P, a bare cluster or a C–C scission, and the error in an energy of formation grows with each atom.", "A random 162 steps were searched again on PET-MAD alone, about three times as hard and from another seed. In rev-vdW-DF2 its top was over 0.1 eV lower (about 14% of a typical barrier) in 24, and that much higher in 11. Only 10 of the lower ones were converged saddles that lead to the products, and those were at most 0.5 eV lower.", "As a test of the program alone, VASP made r²SCAN+rVV10 single points on the same structures for 1099 steps of smaller fragments without spin. Its barriers differed from our DFT code's by a mean 0.004 eV (0.6% of their mean size), and by at most 0.03."], "outcome": "The top is a saddle that was converged on DFT's forces, with a negative curvature along its mode. DFT relaxations from its two sides gave the structures before and after it. Those could stop at 0.05 eV/Å, so either may be a shelf and no true minimum.", "top_above_the_reactants_eV": {"rev-vdW-DF2": 0.63, "r²SCAN+rVV10": 0.72, "optB88-vdW": 0.61, "RPBE": 0.73, "range": "0.12 eV, 18% of their mean size (0.11 eV without RPBE)"}, "reaction_energy_eV": {"rev-vdW-DF2": 0.39, "r²SCAN+rVV10": 0.4, "optB88-vdW": 0.35, "RPBE": 0.57, "range": "0.22 eV, 51% of their mean size (0.05 eV without RPBE)", "signs": "agree"}, "rates": {"about": "By transition-state theory, at kT/h over the highest in free energy of the top and the two sides, with no tunnelling, diffusion or count of equivalent paths. Where two fragments meet, a constant is per site, and is to be multiplied by both coverages. The adsorbate's atoms vibrate harmonically on a rigid slab, with imaginary modes and those under 50 cm⁻¹ raised to that, which understates the entropy of what is loosely bound.", "°C": [200, 300, 400], "forward": {"rev-vdW-DF2_zero_point_change_to_the_top_eV": -0.03, "rev-vdW-DF2_prefactor_over_the_top_at_300_°C_per_s": "8.5e+12", "log10_rate_constant_per_s": {"rev-vdW-DF2": [6.6, 7.7, 8.5], "r²SCAN+rVV10": [5.6, 6.9, 7.8], "optB88-vdW": [6.8, 7.9, 8.7], "RPBE": [5.4, 6.8, 7.7], "range": [1.4, 1.1, 1.0], "range_without_RPBE": [1.2, 1.0, 0.9]}}, "backward": {"rev-vdW-DF2_zero_point_change_to_the_top_eV": -0.03, "rev-vdW-DF2_prefactor_over_the_top_at_300_°C_per_s": "5.6e+12", "log10_rate_constant_per_s": {"rev-vdW-DF2": [10.6, 11.0, 11.3], "r²SCAN+rVV10": [9.7, 10.2, 10.6], "optB88-vdW": [10.3, 10.7, 11.1], "RPBE": [11.3, 11.5, 11.8], "range": [1.6, 1.3, 1.2], "range_without_RPBE": [0.9, 0.8, 0.7]}}}, "in_rev-vdW-DF2": {"apart": {"B2*": "B to 2 Ru and 2 Si; B to 2 Ru and 1 Si", "B*": "B to 3 Ru and 2 Si"}, "along_the_path": {"before": {"eV_against_the_top_on_the_structures_mesh": -0.64, "parting_B1–B2_Å": 1.68, "bonded": "B to 2 Ru and 2 Si; B to 2 Ru and 1 Si"}, "top": {"eV_against_the_top_on_the_structures_mesh": 0.0, "parting_B1–B2_Å": 2.71, "bonded": "B to 3 Ru and 2 Si; B to 2 Ru and 2 Si"}, "after": {"eV_against_the_top_on_the_structures_mesh": -0.01, "parting_B1–B2_Å": 2.92, "bonded": "B to 3 Ru and 2 Si; B to 2 Ru and 1 Si"}}, "at_the_top": {"bonds_to_the_slab_Å": {"B1–Si(s)": [1.92, 1.93], "B1–Ru(s)": [2.17, 2.19, 2.28], "B2–Ru(s)": [1.95, 1.97], "B2–Si(s)": [2.46, 2.47]}, "bader_charge_e": -1.2, "bader_charges_e": {"B1": -1.27, "B2": 0.07}, "work_function_eV": {"clean": 5.14, "with_it": 5.13}, "d_band_centre_of_the_bonded_atoms_when_clean_eV": -1.4, "largest_move_of_a_slab_atom_Å": 0.58, "wavenumbers_cm-1": "102i 296 521 532 597 836", "structure_Å": "B1 0.00 0.00 0.13; B2 -0.86 2.32 1.23; Ru(s) -0.03 -0.03 -2.15; Si(s) -1.08 -1.59 0.14; Si(s) 1.24 1.47 0.26; Ru(s) -1.81 1.19 -0.08; Ru(s) 1.76 -1.28 -0.15; Si(s) -2.60 3.55 -0.02; Ru(s) -0.02 3.54 -0.05"}}, "run_times": ["a search for a fragment's poses with the learned potential PET-MAD (66 atoms): 76 s on 16 vCPUs (AMD EPYC).", "a search for a step's saddles with the learned potential PET-MAD (66 atoms): 516 s on 16 vCPUs (Intel Xeon).", "rev-vdW-DF2 search for a saddle and its ends in our DFT code, with the learned potential PET-MAD choosing the steps, 2 runs (66 atoms): 168 to 187 s each on 16 vCPUs (AMD EPYC).", "rev-vdW-DF2 relaxation of a slab in our DFT code (64 atoms): 22 s on 16 vCPUs (AMD EPYC).", "rev-vdW-DF2 single point on a slab in our DFT code, with a search for lower electronic states, 3 runs (64 to 66 atoms): 17 to 189 s each on 16 vCPUs (AMD EPYC).", "r²SCAN+rVV10 single point on a slab in our DFT code, with a search for lower electronic states, 2 runs (64 to 66 atoms): 69 to 117 s each on 16 vCPUs (AMD EPYC, Intel Xeon).", "optB88-vdW single point on a slab in our DFT code, with a search for lower electronic states, 2 runs (64 to 66 atoms): 28 to 111 s each on 16 vCPUs (AMD EPYC, Intel Xeon).", "RPBE single point on a slab in our DFT code, with a search for lower electronic states, 2 runs (64 to 66 atoms): 24 to 38 s each on 16 vCPUs (AMD EPYC, Intel Xeon).", "searches for saddles and their ends with a learned potential, and not DFT (66 atoms): 10 s on one shared H100.", "rev-vdW-DF2 force constants of an adsorbate by finite differences in our DFT code (66 atoms): 96 s on 16 vCPUs (AMD EPYC)."]}